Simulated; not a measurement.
{"formula": "K2LiPuCl5", "space_group": "Cmc2_1", "property": "orbital make-up of the electronic states", "method": {"name": "r²SCAN+U (U = 1 eV on Pu), with Löwdin's projections of the states", "program": "dft", "known_error": "We haven't tested it with a U on an f shell, and without a U another choice of orbitals often changes a share by 10 to 60% of itself, and typically moves a centre by 0.1 eV, or by 0.3 for an early metal's d and 0.7 for a metal's p."}, "notes": ["The DFT code projects the states on free atoms' orbitals, made orthogonal by Löwdin's method, and our own script averages over energy, so counts and shares are approximate.", "A shell's centre is the mean energy of the middle 80% of its filled states, over all its element's atoms, and its marks are the means around their 10% and 90% points. Its count includes its share of the bonds, so a formally empty shell has one too.", "Energies are from the valence-band top, and states are counted down to −12 eV, or −17 for K 3p, Pu 6d and Cl 3p. A shell may have gaps between its marks, so its centre is a mean and needn't be a level. Weight in a distant band can pull a mark far out, and the centre too.", "The U lowers the filled states of the shell that it acts on and raises the empty ones, so these figures depend on its size.", "In reality the 5f states of Pu are much changed by spin–orbit coupling and by correlation, which are left out, so their figures are only a rough guide.", "The shares of the highest filled and the lowest empty state are means over any states that are degenerate with them. Those within 0.3 eV can differ, since a flatter band nearby can outweigh that state.", "The rest of the states lies in shells that aren't named, such as most elements' outer s, or in no orbital, as between the atoms. Most metals' empty p shells aren't projected on, so their neighbours' counts and shares take in part of that weight.", "The d shell of Pu is wide enough to take in part of the neighbours' states, so its weight in the filled states can be too high.", "The remaining notes are on the crystal's structure and ground state.", "In our tests, r²SCAN+U put plutonium's dihalides, Pu₂Cl₅ and Pu₂Br₅ 40 to 110 meV per atom below mixtures of the metal and the trihalide. That is doubtful, since a study of the phase diagram of Pu and PuCl₃ found no lower chloride (Los Alamos report LADC-5728).", "The ground state's two gaps alone don't show whether spin–orbit coupling has inverted the bands.", "With spin–orbit coupling a gap in r²SCAN+U is usually too narrow, unless the bands are inverted, so it needn't be nearer the real one than the gap without.", "r²SCAN+U can choose the wrong magnetic order, or give one to a crystal that really has none."], "caution": "The crystal's structure or ground state is in some doubt; see the notes after the results.", "values": {"filled_shells": {"K 3p": {"electrons_per_atom": 5.9, "centre_eV": -15.78, "lower_mark_eV": -15.8, "upper_mark_eV": -15.7}, "Pu 6d": {"electrons_per_atom": 1.0, "centre_eV": -6.12, "lower_mark_eV": -6.7, "upper_mark_eV": -4.1}, "Pu 5f": {"electrons_per_atom": 6.0, "centre_eV": -0.51, "lower_mark_eV": -1.2, "upper_mark_eV": -0.1}, "Cl 3p": {"electrons_per_atom": 5.6, "centre_eV": -5.65, "lower_mark_eV": -6.5, "upper_mark_eV": -4.9}}, "shares_within_0.3_eV_of_the_valence_band_top_percent": {"Pu 5f": 96, "Cl 3p": 2, "Pu 6d": 1, "the rest": 1}, "shares_within_0.3_eV_of_the_conduction_band_bottom_percent": {"Pu 6d": 75, "Cl 3p": 6, "Pu 5f": 4, "the rest": 15}, "shares_of_the_highest_filled_state_percent": {"Pu 5f": 95, "Cl 3p": 5}, "shares_of_the_lowest_empty_state_percent": {"Pu 6d": 79, "Cl 3p": 4, "the rest": 17}, "other_spins_edge_below_the_valence_band_top_eV": 4.68, "other_spins_edge_above_the_conduction_band_bottom_eV": 0.71, "top_and_bottom_have_opposite_spins": false}, "structure": {"cell": {"a": 4.234, "b": 17.824, "c": 13.231}, "sites": [["K", "4a", 0, 0.1003, 0], ["K", "4a", 0, 0.1278, 0.3448], ["Li", "4a", 0, 0.4572, 0.2547], ["Pu", "4a", 0, 0.1968, 0.6488], ["Cl", "4a", 0, 0.0355, 0.672], ["Cl", "4a", 0, 0.2879, 1.0025], ["Cl", "4a", 0, 0.3196, 0.2974], ["Cl", "4a", 0, 0.354, 0.6698], ["Cl", "4a", 0, 0.4904, 0.9115]], "relaxed_in": "r²SCAN+U (U = 1 eV on Pu)", "starting_structure": "a calculated one from the Alexandria database"}, "ground_state": {"method": "r²SCAN+U", "program": "dft", "energy_above_hull_meV_per_atom": 13, "magnetic_order": "ferromagnetic", "kind_of_order_is_decided_in_this_method": false}, "notes_on_the_results": {"notes": ["The highest energy at which K 3p holds most of the states is −15.59 eV, and the next band begins 8.60 eV above that.", "The remaining notes are on the crystal's structure and ground state.", "The lowest calculated mixture of competing phases rests on the fitted energy of Pu, with which that metal's compounds can be off by 1 eV for each of its atoms. Alloys and other metal-rich compounds of Pu are left out in r²SCAN+U, and one of them might lower the mixture.", "The ground state's moments on plutonium are the spins alone, without the orbital moments that spin–orbit coupling brings. The real moments on plutonium, and their order, may be quite different, or they may vanish.", "The magnetic order is undecided, since the lowest states are too close to rank with confidence.", "The electrons with a U may settle in several states, and this is the lowest that a search found in this cell."]}, "run_times": {"this_property": ["r²SCAN+U single point with density of states (18 atoms, 147 k-points, 980-point k-mesh for the density of states, spin-polarised): 21 min on 16 vCPUs (Intel Xeon)."]}}